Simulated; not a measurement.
{"formula": "Zr5Mn4Zn", "space_group": "P4/mmm", "property": "magnetic moments under pressure", "method": {"name": "r²SCAN, from cells of slightly less and more volume with the shape and atoms relaxed, at 0 K", "program": "dft", "known_error": "In our tests of r²SCAN on three strongly magnetic metals, the net moment's fall with pressure was within 12% of the measured one in two of them, but three times too small in YFe₂, and in 29 crystals whose d ln m/d ln V was 1 or more, another meta-GGA found no magnetic order in half, and typically differed by a factor of two in the rest."}, "notes": ["r²SCAN can give V, Cr or Mn moments that are too large, or that the real metal lacks, and may then make it far too soft. In one test, on ten metals in which a third or more of the atoms were of those elements and had at least 1 μB, three bulk moduli were 24 to 43% below the measured ones, and the rest within 18%.", "The remaining notes are on the crystal's structure and ground state.", "r²SCAN can give a metal moments that are too large, or that the real one lacks, and can choose the wrong order.", "r²SCAN's large moments on Mn made several metals' volumes over 5% too large in our tests."], "caution": "The crystal's structure or ground state is in some doubt; see the notes after the results.", "structure": {"cell": {"a": 3.092, "c": 19.729}, "sites": [["Zr", "1a", 0, 0, 0], ["Zr", "2g", 0, 0, 0.1992], ["Zr", "2g", 0, 0, 0.4008], ["Mn", "2h", 0.5, 0.5, 0.1013], ["Mn", "2h", 0.5, 0.5, 0.3008], ["Zn", "1d", 0.5, 0.5, 0.5]], "relaxed_in": "r²SCAN", "starting_structure": "a guess, made by putting other elements into a known structure and scaling its cell"}, "values": {"log_moment_slope_with_log_volume": 0.78, "hydrostatic_bulk_modulus_GPa": 88.4}, "ground_state": {"method": "r²SCAN", "program": "dft", "energy_above_hull_meV_per_atom": 105, "magnetic_order": "antiferromagnetic", "kind_of_order_is_decided_in_this_method": false}, "notes_on_the_results": {"notes": ["With 2% less and more volume (steps of 0.02 in ln V), and the shape and atoms relaxed, in the same magnetic order, the pressure changes by +1.84 and −1.70 GPa, which is a bulk modulus of 88.4 GPa. Each 1% of volume changes a by 0.31% and c by 0.38%.", "The integral of the spin density's size, which is 1.88 μB per atom, changes by −1.62% when squeezed and by +1.52% when stretched, so d ln m/d ln V is 0.78.", "The remaining notes are on the crystal's structure and ground state.", "The crystal's relaxation moved far from the starting structure.", "The magnetic order is undecided, since the lowest states are too close to rank with confidence."]}, "run_times": {"this_property": ["r²SCAN relaxation in a fixed cell, 5 runs (20 atoms, 242 k-points, spin-polarised): from 40 s (2 steps) to 95 s (3 steps) on 16 vCPUs (Intel Xeon), summing to 6.1 min."]}}